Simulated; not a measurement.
{"formula": "GdBi2O4F", "space_group": "P4/mmm", "property": "magnetic ordering temperature, exchange couplings and magnons", "method": {"name": "r²SCAN fit to collinear orders' energies, with a classical Monte Carlo", "program": "The DFT code and UppASD 6.0.2", "known_error": "Our tests had too few crystals with such spins to give its error."}, "notes": ["The couplings are from the energies of collinear orders, with the relaxed crystal held. 14 runs were made, in cells of up to 32 atoms. The k-meshes have 24 to 40 points.", "The magnons are from linear spin-wave theory without anisotropy.", "The Curie–Weiss temperature is much rougher than an ordering temperature, and can have the wrong sign where couplings compete.", "A coupling's neighbours are the number of such pairs that an atom of its first site has, on average.", "With the same couplings, quantum spins S would have mean-field and Curie–Weiss temperatures (S + 1)/S times as large as these classical ones.", "The model leaves out the spins' dipolar energy, which matters where they order at a few kelvin.", "The values leave out spin–orbit coupling.", "The remaining notes are on the crystal's structure and ground state.", "The gap in r²SCAN is typically 20 to 30% too narrow, by our tests.", "With spin–orbit coupling a gap in r²SCAN is usually too narrow, so it needn't be nearer the real one than the gap without.", "r²SCAN can choose the wrong magnetic order, or give one to a crystal that really has none."], "structure": {"cell": {"a": 3.827, "c": 8.59}, "sites": [["Gd", "1a", 0, 0, 0], ["Bi", "2h", 0.5, 0.5, 0.2962], ["O", "4i", 0, 0.5, 0.1662], ["F", "1b", 0, 0, 0.5]], "relaxed_in": "r²SCAN", "starting_structure": "a calculated one from the Open Quantum Materials Database"}, "values": {"neel_temperature_K": 1.3, "mean_field_temperature_K": 3.2, "curie_weiss_temperature_K": -5.6, "model_keeps_the_order": true, "magnon_bandwidth_meV": 0.24, "fastest_magnon_speed_km_per_s": 0.089, "slowest_magnon_speed_km_per_s": 0.04, "mean_spins_with_what_they_induce_μB": {"Gd": 7.0}, "chief_couplings": [{"pair": "Gd–Gd", "distance_Å": 3.83, "neighbours": 4, "spins": "opposed", "J_meV": -0.28}, {"pair": "Gd–Gd", "distance_Å": 5.41, "neighbours": 4, "spins": "parallel", "J_meV": -0.08}, {"pair": "Gd–Gd", "distance_Å": 8.59, "neighbours": 2, "spins": "opposed", "J_meV": -0.01}]}, "ground_state": {"method": "r²SCAN", "program": "dft", "energy_above_hull_meV_per_atom": 40, "magnetic_order": "antiferromagnetic"}, "notes_on_the_results": {"notes": ["They are fitted to E = −Σ J e·e over pairs of unit vectors, so a positive J favours parallel spins. There are 4 couplings, out to 8.6 Å, which take in those of longer bonds. Of the couplings, 1 is too small to tell from none, and taken as none. The fit misses the energies by 0.00 meV per spin, where those energies span 1.1 meV per spin.", "All of one atom's couplings add up to: Gd +0.83 meV. In such a sum each counts as positive where it favours this order. In the model, parallel spins lie 1.1 meV per spin above this order, with the structure held.", "In the model this order is stable against every small turn, so no spiral, canting or other order lies lower."]}, "run_times": {"this_property": ["r²SCAN single point, 10 runs (16 atoms, spin-polarised): from 13 s (36 k-points) to 25 s (40 k-points) on 4 vCPUs (Intel Xeon), summing to 2.7 min.", "r²SCAN single point, 4 runs (32 atoms, 24 k-points, spin-polarised): 15 to 25 s each on 16 vCPUs (Intel Xeon), summing to 83 s.", "UppASD, classical Heisenberg Monte Carlo temperature scan with the model's ground state and spin waves (2 spins and 10 couplings per cell, supercells of some thousands of spins): 46 s on 16 vCPUs (AMD EPYC).", "Together these used 45 vCPU-minutes."]}}